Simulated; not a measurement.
{"title": "an adsorbed TaCl₄ taking Cl from the terrace, and leaving as TaCl₅, on Ta(110) with 1 Cl on the cell's terrace", "sort": "a metal adatom's uptake of a ligand, and its desorption", "process": "chemical etching, by neutral molecules or atoms in a vacuum, with no ions, light or solvent", "equation": "*TaCl₄ + *Cl → TaCl₅(g)", "notation": "A star marks an atom or group that is bound to the metal, and (g) one molecule in the gas. The adatom is written with every ligand that touches it, whether or not that also touches the terrace.", "surface": "Ta(110), with one Ta adatom as *TaCl₄, and 1 further Cl on the terrace in each cell (0.8 per nm²). A learned potential relaxed 240 arrangements, and DFT 3 of the lowest that have just those ligands on the adatom, a further Cl near it and a whole terrace. The lowest that kept those ligands and the terrace in DFT is used, and another form may be lower.", "series": [{"series": "A metal's adatom takes a ligand from the terrace and desorbs (the element that it takes: Cl; the atoms of that element that it already has: 4; its other ligands, which are O atoms: 0; the atoms of that element on the cell's terrace: 1)", "what_changes": "the metal and its face", "here": "Ta on Ta(110)"}, {"series": "A metal's adatom takes a ligand from the terrace and desorbs (the metal and its face: Ta on Ta(110); the atoms of that element that it already has: 4; its other ligands, which are O atoms: 0; the atoms of that element on the cell's terrace: 1)", "what_changes": "the element that it takes", "here": "Cl"}, {"series": "A metal's adatom takes a ligand from the terrace and desorbs (the metal and its face: Ta on Ta(110); the element that it takes: Cl; its other ligands, which are O atoms: 0; the atoms of that element on the cell's terrace: 1)", "what_changes": "the atoms of that element that it already has", "here": 4}, {"series": "A metal's adatom takes a ligand from the terrace and desorbs (the metal and its face: Ta on Ta(110); the element that it takes: Cl; the atoms of that element that it already has: 4; its other ligands, which are O atoms: 0)", "what_changes": "the atoms of that element on the cell's terrace", "here": 1}], "method": {"slab": "The slab was cut from the bulk crystal, with 4 atomic layers. The lowest 2 are held at the bulk's places. For this record DFT relaxed all but the 32 held atoms of the slab's 70 (Ta₆₅Cl₅), in a periodic cell of 11.41 by 11.41 Å at 109° (1.23 nm²) that is 22.5 Å high.", "dft": "Plane-wave PAW DFT, with a cutoff of 510 eV (around which the plane waves fade out), a 3×3 mesh of k-points shifted from Γ by 0.5 and 0.5 of a step, Gaussian smearing of 0.2 eV and a dipole correction. Each gas is one molecule in a box, at the same cutoff. Structures were converged on r²SCAN+rVV10's own forces, to 0.03 eV/Å unless a doubt says otherwise, by our optimiser, in which a learned potential only chooses the next point. Each energy is then a single point with a search for lower electronic states, magnetic ones included. The values in rev-vdW-DF2 and RPBE are such single points on r²SCAN+rVV10's structures, and not those methods' own minima or saddles. RPBE has no dispersion term, so can put a state that dispersion binds, as it does a large adsorbed molecule, far too high.", "search": "Paths were searched with the potential PET-MAD (PET-MAD-S 1.6, learned from r²SCAN without spin), with D3(BJ) added. From 2 choices of reacting atoms it relaxed 240 poses with the bonds half made, tried to climb from 0 of them to saddles, and drove the bonds from 78 other starts, and found 0 paths. The choices were of these sorts: with Cl pulled along the terrace; with Cl pulled off the terrace. A path, or another reaction altogether, may exist. Beside those counts, a second search from 20 new starts, with another learned potential, offered DFT no further path.", "zero_point_terms": "They are harmonic, from the vibrations of 9 atoms at and around the reacting bonds, with all the others held."}, "known_errors": ["This sort of step hasn't been checked against measurements. In a related check of 14 measured bonds of H, O, Cl and I atoms to metals, r²SCAN+rVV10 overbound by a mean 12% (28% in the four with a halogen), where RPBE erred by 5%.", "In 25 such steps whose site and path were searched again, from other seeds and harder, the barrier moved by a mean 0.09 eV (16%). It fell by 0.1 to 0.2 eV in four, and rose by 0.1 to 0.5 eV in six. ", "Energies are electronic ones, extrapolated to no smearing, with no zero-point, thermal or entropy terms and no spin–orbit coupling. They hold for this slab and coverage, and the slab's size wasn't varied for this case.", "The adatom stands for one that a step edge, an ion or earlier etching has supplied, and the cost of making it isn't included. Real metals often etch through a thicker reacted layer, or as dimers and trimers, which weren't calculated."], "doubts": ["Some of these results are doubtful; see the notes after them."], "reacting_bonds": {"mechanism_searched": "The adatom binds one more Cl, which may also stay bound to the terrace. The path ends at the adsorbed TaCl₅, if that has a minimum, and the desorption is then given only as an energy.", "bonds_to_form": ["Ta65–Cl70"], "bonds_free_to_break_or_stay": ["Ta59–Cl70", "Ta63–Cl70"]}, "outcome": "No path for this step was found, so the barrier is unknown. The search ended thus: “The search with the potential found no path.” The product is the lowest that a separate search with the potential found, relaxed by DFT.", "values": [{"quantity": "barrier", "definition": "No path was found.", "eV": null}, {"quantity": "reaction energy", "definition": "The energy of the products apart less that of the surface before the step. It's negative where the step releases energy.", "eV": {"r²SCAN+rVV10": 6.36, "rev-vdW-DF2": 5.32, "RPBE": 2.91}, "agreement": "The slab's 2 methods with dispersion agree on the sign, and span 1.04 eV, or 16% of r²SCAN+rVV10's value. RPBE, without dispersion, has the same sign as r²SCAN+rVV10.", "zero_point_term_to_add_eV": {"r²SCAN+rVV10": -0.01}}, {"quantity": "reaction energy to the lowest adsorbed product found", "definition": "The energy of the lowest adsorbed product of a separate search, to which no path was calculated, less that of the surface before the step. In it the adatom is on 4 terrace atoms, and has Cl at 2.38 Å (clear of the terrace), Cl at 2.56 Å (on 3 terrace atoms), Cl at 2.56 Å (on 3 terrace atoms), Cl at 2.56 Å (on 3 terrace atoms) and Cl at 2.56 Å (on 3 terrace atoms).", "eV": {"r²SCAN+rVV10": 0.65, "rev-vdW-DF2": 0.59, "RPBE": 0.4}, "agreement": "The slab's 2 methods with dispersion agree on the sign, and span 0.06 eV, or 9% of r²SCAN+rVV10's value. RPBE, without dispersion, has the same sign as r²SCAN+rVV10."}, {"quantity": "desorption energy from the lowest adsorbed product found", "definition": "The energy of the products apart less that of this adsorbed product. No barrier to it was searched for.", "eV": {"r²SCAN+rVV10": 5.72, "rev-vdW-DF2": 4.74, "RPBE": 2.51}, "agreement": "The slab's 2 methods with dispersion agree on the sign, and span 0.98 eV, or 17% of r²SCAN+rVV10's value. RPBE, without dispersion, has the same sign as r²SCAN+rVV10."}], "states": {"about": "All of these are r²SCAN+rVV10's, unless a key names another method. An atom's number is its place in the cell, and a bonded neighbour is any atom within about 1.3 times the sum of the covalent radii, which at a saddle can be a mere contact. Energies count from the surface before the step, with any arriving gas far away. Where a molecule has no bound empty level, its LUMO is a state of its box. A d band's centre is taken from 10 eV below the Fermi level to 5 eV above. The dipole is the whole cell's, and is positive where its positive end is on top.", "in_order": [{"state": "the surface before the step", "is": "a minimum", "energy_eV": 0.0, "lengths_Å": {"Ta65–Cl70": 4.98, "Ta59–Cl70": 2.6, "Ta63–Cl70": 2.57}, "bonded_neighbours_Å": {"Ta59": "Cl70 2.60, 10 Ta at 2.80 to 3.25", "Ta63": "Cl70 2.57, 10 Ta at 2.78 to 3.40", "Ta65": "Cl67 2.58, Cl66 2.59, Cl68 2.59, Cl69 2.79, Ta54 2.62, Ta49 2.69, Ta53 2.76, Ta50 3.33", "Cl70": "Ta58 2.54, Ta63 2.57, Ta59 2.60"}, "bader_charges_e": {"Ta59": 0.12, "Ta63": 0.08, "Ta65": 0.65, "Cl70": -0.72}, "work_function_eV": 4.0, "d_band_centres_from_the_fermi_level_eV": {"Ta59": 0.6, "Ta63": 0.56, "Ta65": 0.34}, "dipole_e_Å": 0.69}, {"state": "the surface after the step", "is": "a minimum", "bonded_neighbours_Å": {"Ta59": "10 Ta at 2.78 to 3.29", "Ta63": "10 Ta at 2.78 to 3.29"}, "bader_charges_e": {"Ta59": -0.13, "Ta63": -0.13}, "work_function_eV": 4.98, "dipole_e_Å": 0.04}, {"state": "the leaving gas", "is": "a molecule of TaCl₅", "lengths_Å": {"Ta65–Cl70": 2.32}, "bonded_neighbours_Å": {"Ta65": "Cl69 2.27, Cl68 2.27, Cl67 2.27, Cl66 2.32, Cl70 2.32", "Cl70": "Ta65 2.32"}, "bader_charges_e": {"Ta65": 2.56, "Cl70": -0.54}, "homo_lumo_gap_eV": {"r²SCAN+rVV10": 3.79}}]}, "structures": {"about": "Positions in Å of the reacting groups and the atoms that hold them, with the vacuum along +z. The minima and saddles are r²SCAN+rVV10's. The slab is periodic in its plane, so two bonded atoms may be printed a cell apart.", "the surface before the step": "Ta49 3.85 5.30 12.91; Ta50 2.82 8.09 13.02; Ta52 4.73 2.58 12.91; Ta53 6.73 5.35 12.92; Ta54 5.78 8.12 12.77; Ta55 4.76 10.82 12.93; Ta57 9.60 5.35 12.96; Ta58 8.53 8.05 13.06; Ta59 7.60 10.81 12.90; Ta61 0.95 5.37 12.96; Ta63 10.48 10.83 12.98; Ta65 5.20 6.62 14.83; Cl66 5.55 4.06 14.88; Cl67 4.43 9.08 14.90; Cl68 2.63 6.37 14.99; Cl69 7.97 6.36 15.01; Cl70 9.03 9.80 14.83", "the surface after the step": "Ta49 3.80 5.38 12.88; Ta50 -4.75 -2.69 12.89; Ta52 4.75 2.69 12.89; Ta53 -0.95 -5.38 12.89; Ta54 -1.90 -2.69 12.88; Ta55 -2.85 0.00 12.89; Ta57 1.90 -5.38 12.89; Ta58 0.95 -2.69 12.89; Ta59 0.00 0.00 12.88; Ta61 0.95 5.38 12.89; Ta63 2.85 0.00 12.89"}, "notes_on_the_results": {"doubts": ["Another form of this site rearranged as DFT relaxed it, and ended 0.54 eV below the one that is used.", "The program warned of the electronic state or energy of the lowest adsorbed product (density in vacuum)."]}, "run_times": ["search for an adatom's site with the learned potential PET-MAD and D3(BJ), 2 runs (70 atoms): 444 to 476 s each on 16 vCPUs (AMD EPYC).", "r²SCAN+rVV10 relaxation, with the learned potential PET-MAD choosing the steps, 6 runs (64 to 70 atoms): 217 to 1,246 s each on 16 vCPUs (AMD EPYC, AMD EPYC 9755, Intel Xeon, Intel Xeon 6975P-C).", "r²SCAN+rVV10 single point, with a search for lower electronic states, 6 runs (64 to 70 atoms): 1,223 to 1,693 s each on 16 vCPUs (AMD EPYC, Intel Xeon).", "r²SCAN+rVV10 relaxations of a molecule in the DFT code, from several shapes and spins (6 atoms): 78 s on 8 vCPUs (AMD EPYC).", "search for the step's paths with the learned potential PET-MAD and D3(BJ), 2 runs (70 atoms): 2,471 to 5,404 s each on 16 vCPUs (AMD EPYC).", "starts for a second search with the learned potential PET-MAD and D3(BJ), 2 runs (70 atoms): 195 to 334 s each on 8 vCPUs (AMD EPYC).", "searches for saddles and their ends with a learned potential, and not DFT, 2 runs (70 atoms): 24 to 48 s each on one shared H100.", "search for the lowest product with the learned potential PET-MAD and D3(BJ) (70 atoms): 58 s on 16 vCPUs (AMD EPYC).", "r²SCAN+rVV10 relaxation of a molecule in the DFT code, with the learned potential PET-MAD choosing the steps, 2 runs (6 atoms): 18 to 55 s each on 8 vCPUs (AMD EPYC, Intel Xeon).", "r²SCAN+rVV10 single point of a molecule in the DFT code, with a search for lower electronic states, 2 runs (6 atoms): 39 to 107 s each on 8 vCPUs (Intel Xeon).", "rev-vdW-DF2 single point of a molecule in the DFT code, with a search for lower electronic states (6 atoms): 38 s on 8 vCPUs (Intel Xeon).", "RPBE single point of a molecule in the DFT code, with a search for lower electronic states (6 atoms): 24 s on 8 vCPUs (Intel Xeon).", "rev-vdW-DF2 single point, with a search for lower electronic states, 3 runs (64 to 70 atoms): 543 to 885 s each on 16 vCPUs (AMD EPYC, AMD EPYC 9R45).", "RPBE single point, with a search for lower electronic states, 3 runs (64 to 70 atoms): 533 to 771 s each on 16 vCPUs (AMD EPYC, Intel Xeon).", "r²SCAN+rVV10 force constants by finite differences in the DFT code, 2 runs (64 to 70 atoms): 1,793 to 9,178 s each on 16 vCPUs (Intel Xeon).", "r²SCAN+rVV10 force constants by finite differences in the DFT code (6 atoms): 278 s on 8 vCPUs (Intel Xeon)."]}